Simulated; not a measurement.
{"series": "Core levels of the products of the adsorption of CF2 on bare oxides", "what_changes": "the oxide", "about": "These values are gathered from the members' own records, and the series may have further members that aren't given here. A pair of members is compared in the methods that have both. The methods disagree on it if two put it in opposite orders, each by more than any stated margin, and it's otherwise too close to tell if one is within that margin. Signs are counted likewise. A percentage is null where the mean size is within the margin. Agreement between methods doesn't show that they're right.", "quantities": [{"quantity": "F 1s binding energy from the clean face's vacuum level, in eV", "methods_and_checks": ["Plane-wave PAW DFT in VASP 6.6.1, as the difference of total energies with and without a core hole, corrected on a surface for the hole's periodic images. Each functional takes the same structure, which r²SCAN+rVV10 in our DFT code relaxed, mostly from a learned potential's proposal. Each element's binding energies are tied to one measured line, so the functionals' agreement on their size shows little, and it's their changes between members that test them. The runs have a frozen core, and on our test molecules r²SCAN's 2p shifts of Al, Si, P and S were on average 6 to 7% larger than all-electron PySCF's, by up to 0.6 eV, and some metals' were off by as large a share or more. A small shift whose initial- and final-state parts nearly cancel can be off by a larger one. A member with unlike atoms of an element gives the sort that its note names. Unless the quantity names an element, that atom can be of another element from one member to the next, as the one that binds comes first. Outside metals each face has its own zero, its vacuum level, so a change of binding energy between faces includes that of their potentials, and spectra wouldn't show it as it stands. Members can differ in their site and coverage, and their own records have the known errors."], "members": [{"member": "bare MgO(100)", "note": "1s of F, bonded to 5 Mg of the surface; its sort is unchecked against measurements", "r²SCAN": 690.25, "HSE06": 690.0, "PBEsol": 690.17}, {"member": "bare α-Al₂O₃(0001)", "note": "1s of F, bonded to Al of the surface; its sort is unchecked against measurements", "r²SCAN": 689.67, "HSE06": 689.6, "PBEsol": 689.7}, {"member": "bare monoclinic ZrO₂(-111)", "note": "1s of F, bonded to 3 Zr of the surface; its sort is unchecked against measurements", "r²SCAN": 688.98, "HSE06": 688.91, "PBEsol": 689.02}, {"member": "bare monoclinic HfO₂(-111)", "note": "1s of F, bonded to Hf of the surface; its sort is unchecked against measurements", "r²SCAN": 688.94, "HSE06": 688.86, "PBEsol": 688.99}], "agreement": {"margin": 0.1, "all methods": {"on_each_member's_sign": {"agree": 4, "disagree": 0}, "on_each_pair's_order": {"agree": 5, "disagree": 0, "too_close_to_tell": 1}}, "HSE06 against r²SCAN": {"on_each_member's_sign": {"agree": 4, "disagree": 0}, "on_each_pair's_order": {"agree": 5, "disagree": 0, "too_close_to_tell": 1}, "mean_difference": -0.118, "mean_absolute_difference_as_percent_of_the_mean_size": 0.0, "mean_absolute_difference_in_changes_between_members_as_percent_of_their_mean_size": 11.9}, "PBEsol against r²SCAN": {"on_each_member's_sign": {"agree": 4, "disagree": 0}, "on_each_pair's_order": {"agree": 5, "disagree": 0, "too_close_to_tell": 1}, "mean_difference": 0.01, "mean_absolute_difference_as_percent_of_the_mean_size": 0.0, "mean_absolute_difference_in_changes_between_members_as_percent_of_their_mean_size": 8.7}}}, {"quantity": "shift from free CF2's F bonded to C, in eV", "methods_and_checks": ["Plane-wave PAW DFT in VASP 6.6.1, as the difference of total energies with and without a core hole, corrected on a surface for the hole's periodic images. Each functional takes the same structure, which r²SCAN+rVV10 in our DFT code relaxed, mostly from a learned potential's proposal. Each element's binding energies are tied to one measured line, so the functionals' agreement on their size shows little, and it's their changes between members that test them. The runs have a frozen core, and on our test molecules r²SCAN's 2p shifts of Al, Si, P and S were on average 6 to 7% larger than all-electron PySCF's, by up to 0.6 eV, and some metals' were off by as large a share or more. A small shift whose initial- and final-state parts nearly cancel can be off by a larger one. A member with unlike atoms of an element gives the sort that its note names. Unless the quantity names an element, that atom can be of another element from one member to the next, as the one that binds comes first. Outside metals each face has its own zero, its vacuum level, so a change of binding energy between faces includes that of their potentials, and spectra wouldn't show it as it stands. Members can differ in their site and coverage, and their own records have the known errors."], "members": [{"member": "bare MgO(100)", "note": "1s of F, bonded to 5 Mg of the surface; counted from free CF2's F bonded to C; its sort is unchecked against measurements", "r²SCAN": -5.24, "HSE06": -5.46, "PBEsol": -5.35}, {"member": "bare α-Al₂O₃(0001)", "note": "1s of F, bonded to Al of the surface; counted from free CF2's F bonded to C; its sort is unchecked against measurements", "r²SCAN": -5.82, "HSE06": -5.86, "PBEsol": -5.83}, {"member": "bare monoclinic ZrO₂(-111)", "note": "1s of F, bonded to 3 Zr of the surface; counted from free CF2's F bonded to C; its sort is unchecked against measurements", "r²SCAN": -6.51, "HSE06": -6.56, "PBEsol": -6.51}, {"member": "bare monoclinic HfO₂(-111)", "note": "1s of F, bonded to Hf of the surface; counted from free CF2's F bonded to C; its sort is unchecked against measurements", "r²SCAN": -6.55, "HSE06": -6.6, "PBEsol": -6.54}], "agreement": {"margin": 0.1, "all methods": {"on_each_member's_sign": {"agree": 4, "disagree": 0}, "on_each_pair's_order": {"agree": 5, "disagree": 0, "too_close_to_tell": 1}}, "HSE06 against r²SCAN": {"on_each_member's_sign": {"agree": 4, "disagree": 0}, "on_each_pair's_order": {"agree": 5, "disagree": 0, "too_close_to_tell": 1}, "mean_difference": -0.09, "mean_absolute_difference_as_percent_of_the_mean_size": 1.5, "mean_absolute_difference_in_changes_between_members_as_percent_of_their_mean_size": 11.7}, "PBEsol against r²SCAN": {"on_each_member's_sign": {"agree": 4, "disagree": 0}, "on_each_pair's_order": {"agree": 5, "disagree": 0, "too_close_to_tell": 1}, "mean_difference": -0.0275, "mean_absolute_difference_as_percent_of_the_mean_size": 0.5, "mean_absolute_difference_in_changes_between_members_as_percent_of_their_mean_size": 8.0}}}, {"quantity": "shift from the substrate's own line, of a surface atom that the species has changed, in eV", "methods_and_checks": ["Plane-wave PAW DFT in VASP 6.6.1, as the difference of total energies with and without a core hole, corrected on a surface for the hole's periodic images. Each functional takes the same structure, which r²SCAN+rVV10 in our DFT code relaxed, mostly from a learned potential's proposal. Each element's binding energies are tied to one measured line, so the functionals' agreement on their size shows little, and it's their changes between members that test them. The runs have a frozen core, and on our test molecules r²SCAN's 2p shifts of Al, Si, P and S were on average 6 to 7% larger than all-electron PySCF's, by up to 0.6 eV, and some metals' were off by as large a share or more. A small shift whose initial- and final-state parts nearly cancel can be off by a larger one. A member with unlike atoms of an element gives the sort that its note names. Unless the quantity names an element, that atom can be of another element from one member to the next, as the one that binds comes first. Outside metals each face has its own zero, its vacuum level, so a change of binding energy between faces includes that of their potentials, and spectra wouldn't show it as it stands. Members can differ in their site and coverage, and their own records have the known errors."], "members": [{"member": "bare MgO(100)", "note": "2p3/2 of surface Mg bonded to 4 O, and to 2 F of the species; its sort is unchecked against measurements", "r²SCAN": 0.47, "HSE06": 0.52, "PBEsol": 0.49}, {"member": "bare α-Al₂O₃(0001)", "note": "1s of surface O bonded to 2 Al, and to C of the species; its sort is unchecked against measurements", "r²SCAN": 3.19, "HSE06": 3.3, "PBEsol": 3.07}, {"member": "bare monoclinic ZrO₂(-111)", "note": "3d5/2 of surface Zr bonded to 6 O, and to F of the species; its sort is unchecked against measurements", "r²SCAN": 0.0, "HSE06": 0.0, "PBEsol": 0.01}, {"member": "bare monoclinic HfO₂(-111)", "note": "4f7/2 of surface Hf bonded to 6 O, and to F of the species; its sort is unchecked against measurements", "r²SCAN": -0.12, "HSE06": -0.12, "PBEsol": -0.12}], "agreement": {"margin": 0.1, "all methods": {"on_each_member's_sign": {"agree": 3, "disagree": 0, "too_close_to_tell": 1}, "on_each_pair's_order": {"agree": 6, "disagree": 0}}, "HSE06 against r²SCAN": {"on_each_member's_sign": {"agree": 3, "disagree": 0, "too_close_to_tell": 1}, "on_each_pair's_order": {"agree": 6, "disagree": 0}, "mean_difference": 0.04, "mean_absolute_difference_as_percent_of_the_mean_size": 4.2, "mean_absolute_difference_in_changes_between_members_as_percent_of_their_mean_size": 3.7}, "PBEsol against r²SCAN": {"on_each_member's_sign": {"agree": 3, "disagree": 0, "too_close_to_tell": 1}, "on_each_pair's_order": {"agree": 6, "disagree": 0}, "mean_difference": -0.0225, "mean_absolute_difference_as_percent_of_the_mean_size": 4.0, "mean_absolute_difference_in_changes_between_members_as_percent_of_their_mean_size": 4.1}}}, {"quantity": "C 1s binding energy from the clean face's vacuum level, in eV", "methods_and_checks": ["Plane-wave PAW DFT in VASP 6.6.1, as the difference of total energies with and without a core hole, corrected on a surface for the hole's periodic images. Each functional takes the same structure, which r²SCAN+rVV10 in our DFT code relaxed, mostly from a learned potential's proposal. Each element's binding energies are tied to one measured line, so the functionals' agreement on their size shows little, and it's their changes between members that test them. The runs have a frozen core, and on our test molecules r²SCAN's 2p shifts of Al, Si, P and S were on average 6 to 7% larger than all-electron PySCF's, by up to 0.6 eV, and some metals' were off by as large a share or more. A small shift whose initial- and final-state parts nearly cancel can be off by a larger one. A member with unlike atoms of an element gives the sort that its note names. Unless the quantity names an element, that atom can be of another element from one member to the next, as the one that binds comes first. Outside metals each face has its own zero, its vacuum level, so a change of binding energy between faces includes that of their potentials, and spectra wouldn't show it as it stands. Members can differ in their site and coverage, and their own records have the known errors."], "members": [{"member": "bare α-Al₂O₃(0001)", "note": "1s of C in CF, bonded to F, and to O and Al of the surface; its own record has a doubt; its sort is unchecked against measurements. Its energy was slow to settle, probably as electrons drifted into a level that the hole pulls down, so every functional's value may include some or all of that transfer. Its values, but for PBEsol's, are from a second start, which stops sooner, with less transfer of electrons, and where a transfer is real the first may be the better.", "r²SCAN": 293.77, "HSE06": 294.31, "PBEsol": 293.57}, {"member": "bare monoclinic ZrO₂(-111)", "note": "1s of C in CF, bonded to F, and to O and Zr of the surface; its own record has a doubt; its sort is unchecked against measurements. Its energy was slow to settle, probably as electrons drifted into a level that the hole pulls down, so every functional's value may include some or all of that transfer.", "r²SCAN": 293.38, "HSE06": 293.82, "PBEsol": 293.31}, {"member": "bare monoclinic HfO₂(-111)", "note": "1s of C in CF, bonded to F, and to O and Hf of the surface; its own record has a doubt; its sort is unchecked against measurements. Its energy was slow to settle, probably as electrons drifted into a level that the hole pulls down, so every functional's value may include some or all of that transfer.", "r²SCAN": 293.6, "HSE06": 294.05, "PBEsol": 293.54}], "agreement": {"margin": 0.1, "all methods": {"on_each_member's_sign": {"agree": 3, "disagree": 0}, "on_each_pair's_order": {"agree": 2, "disagree": 0, "too_close_to_tell": 1}}, "HSE06 against r²SCAN": {"on_each_member's_sign": {"agree": 3, "disagree": 0}, "on_each_pair's_order": {"agree": 3, "disagree": 0}, "mean_difference": 0.477, "mean_absolute_difference_as_percent_of_the_mean_size": 0.2, "mean_absolute_difference_in_changes_between_members_as_percent_of_their_mean_size": 25.6}, "PBEsol against r²SCAN": {"on_each_member's_sign": {"agree": 3, "disagree": 0}, "on_each_pair's_order": {"agree": 2, "disagree": 0, "too_close_to_tell": 1}, "mean_difference": -0.11, "mean_absolute_difference_as_percent_of_the_mean_size": 0.0, "mean_absolute_difference_in_changes_between_members_as_percent_of_their_mean_size": 35.9}}}, {"quantity": "shift from free CF2's C bonded to 2 F, in eV", "methods_and_checks": ["Plane-wave PAW DFT in VASP 6.6.1, as the difference of total energies with and without a core hole, corrected on a surface for the hole's periodic images. Each functional takes the same structure, which r²SCAN+rVV10 in our DFT code relaxed, mostly from a learned potential's proposal. Each element's binding energies are tied to one measured line, so the functionals' agreement on their size shows little, and it's their changes between members that test them. The runs have a frozen core, and on our test molecules r²SCAN's 2p shifts of Al, Si, P and S were on average 6 to 7% larger than all-electron PySCF's, by up to 0.6 eV, and some metals' were off by as large a share or more. A small shift whose initial- and final-state parts nearly cancel can be off by a larger one. A member with unlike atoms of an element gives the sort that its note names. Unless the quantity names an element, that atom can be of another element from one member to the next, as the one that binds comes first. Outside metals each face has its own zero, its vacuum level, so a change of binding energy between faces includes that of their potentials, and spectra wouldn't show it as it stands. Members can differ in their site and coverage, and their own records have the known errors."], "members": [{"member": "bare α-Al₂O₃(0001)", "note": "1s of C in CF, bonded to F, and to O and Al of the surface; counted from free CF2's C bonded to 2 F; its own record has a doubt; its sort is unchecked against measurements. Its energy was slow to settle, probably as electrons drifted into a level that the hole pulls down, so every functional's value may include some or all of that transfer. Its values, but for PBEsol's, are from a second start, which stops sooner, with less transfer of electrons, and where a transfer is real the first may be the better.", "r²SCAN": -4.43, "HSE06": -4.25, "PBEsol": -4.54}, {"member": "bare monoclinic ZrO₂(-111)", "note": "1s of C in CF, bonded to F, and to O and Zr of the surface; counted from free CF2's C bonded to 2 F; its own record has a doubt; its sort is unchecked against measurements. Its energy was slow to settle, probably as electrons drifted into a level that the hole pulls down, so every functional's value may include some or all of that transfer.", "r²SCAN": -4.82, "HSE06": -4.74, "PBEsol": -4.81}, {"member": "bare monoclinic HfO₂(-111)", "note": "1s of C in CF, bonded to F, and to O and Hf of the surface; counted from free CF2's C bonded to 2 F; its own record has a doubt; its sort is unchecked against measurements. Its energy was slow to settle, probably as electrons drifted into a level that the hole pulls down, so every functional's value may include some or all of that transfer.", "r²SCAN": -4.59, "HSE06": -4.51, "PBEsol": -4.58}], "agreement": {"margin": 0.1, "all methods": {"on_each_member's_sign": {"agree": 3, "disagree": 0}, "on_each_pair's_order": {"agree": 2, "disagree": 0, "too_close_to_tell": 1}}, "HSE06 against r²SCAN": {"on_each_member's_sign": {"agree": 3, "disagree": 0}, "on_each_pair's_order": {"agree": 3, "disagree": 0}, "mean_difference": 0.113, "mean_absolute_difference_as_percent_of_the_mean_size": 2.5, "mean_absolute_difference_in_changes_between_members_as_percent_of_their_mean_size": 25.6}, "PBEsol against r²SCAN": {"on_each_member's_sign": {"agree": 3, "disagree": 0}, "on_each_pair's_order": {"agree": 2, "disagree": 0, "too_close_to_tell": 1}, "mean_difference": -0.03, "mean_absolute_difference_as_percent_of_the_mean_size": 0.9, "mean_absolute_difference_in_changes_between_members_as_percent_of_their_mean_size": 30.8}}}]}